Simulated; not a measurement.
{"formula": "Zr8Si", "space_group": "I4/mmm", "property": "Bader charges", "method": {"name": "r²SCAN, with Bader's analysis of the density", "program": "our DFT code", "known_error": "In our tests on over 100 crystals, our DFT code's and VASP's mean charges of an element differed by 0.01 e in the median, and by about 0.3 e at most, in perchlorates, where our DFT code's match a calculation with all the electrons."}, "notes": ["Sites are numbered by element in the order of the structure's list, and are given only where an element's atoms differ by 0.05 e or more.", "A Bader charge is not an oxidation state: in a salt it's usually smaller, and in an alloy it also counts how the atoms share the space.", "Our own script averages the atoms' charges, and gives any maximum of the density on a bond between two like atoms of a non-metal or metalloid to those atoms.", "Electrons between the atoms, as in an electride, count as an atom's unless the density has a maximum there."], "structure": {"cell": {"a": 9.577, "c": 4.268}, "sites": [["Zr", "8h", 0.3422, 0.3422, 0], ["Zr", "8i", 0.3279, 0, 0], ["Si", "2a", 0, 0, 0]], "relaxed_in": "r²SCAN", "starting_structure": "a calculated one from the Alexandria database"}, "values": {"mean_charges_e": {"Zr": 0.23, "Si": -1.81}, "charges_of_unlike_sites_e": {"Zr1": 0.27, "Zr2": 0.19}, "mean_basin_volumes_Å3": {"Zr": 21.2, "Si": 25.8}}, "ground_state": {"method": "r²SCAN", "program": "our DFT code", "energy_above_hull_meV_per_atom": 140, "magnetic_order": "none"}, "run_times": {"this_property": ["Our DFT code, r²SCAN single point with Bader charges (9 atoms, 648 k-points): 24 s on 4 vCPUs (AMD EPYC)."]}}